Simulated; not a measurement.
{"formula": "LaScPt2", "space_group": "Amm2", "property": "orbital make-up of the electronic states", "method": {"name": "r²SCAN, with Löwdin's projections of the states", "program": "our DFT code", "known_error": "In our tests on 61 crystals, our DFT code and VASP agreed within 0.05 eV on a centre and 1 point on a share nine times in ten, but another choice of orbitals often changes a share by 10 to 60% of itself, and typically moves a centre by 0.1 eV, or by 0.3 for an early metal's d and 0.7 for a metal's p."}, "notes": ["Our DFT code projects the states on free atoms' orbitals, made orthogonal by Löwdin's method, and our own script averages over energy, so counts and shares are approximate.", "A shell's centre is the mean energy of the middle 80% of its filled states, over all its element's atoms, and its marks are the means around their 10% and 90% points. Its count includes its share of the bonds, so a formally empty shell has one too.", "Energies are from the Fermi level, and states are counted down to −12 eV, or −17 for La 5d and Sc 3d. A shell may have gaps between its marks, so its centre is a mean and needn't be a level. Weight in a distant band can pull a mark far out, and the centre too.", "Densities of states are of both spins, and are converged to about 5%, except beside narrow peaks and in dips. Those at the Fermi level are averaged over about 0.1 eV, so beside a steep edge they take in its tail.", "The rest of the states lies in shells that aren't named, such as most elements' outer s, or in no orbital, as between the atoms. Most metals' empty p shells aren't projected on, so their neighbours' counts and shares take in part of that weight.", "The d shells of La and Sc are wide enough to take in part of the neighbours' states, so their weight in the filled states and at the Fermi level can be too high.", "The f shell of La is empty in the free atom, so its count is mixed in from other states, and its weight in the filled states and at the Fermi level depends much on the projection.", "These states are calculated without spin–orbit coupling, which would split Pt 5d."], "structure": {"cell": {"a": 4.492, "b": 3.726, "c": 10.512}, "sites": [["La", "2a", 0, 0, 0], ["Sc", "2b", 0.5, 0, 0.2754], ["Pt", "2a", 0, 0, 0.7324], ["Pt", "2b", 0.5, 0, 0.558]], "relaxed_in": "r²SCAN", "starting_structure": "a calculated one from the Alexandria database"}, "values": {"filled_shells": {"La 5d": {"electrons_per_atom": 2.3, "centre_eV": -3.04, "lower_mark_eV": -5.1, "upper_mark_eV": -0.4}, "La 4f": {"electrons_per_atom": 0.2, "centre_eV": -2.52, "lower_mark_eV": -4.4, "upper_mark_eV": -0.3}, "Sc 3d": {"electrons_per_atom": 1.6, "centre_eV": -2.24, "lower_mark_eV": -4.7, "upper_mark_eV": -0.2}, "Pt 5d": {"electrons_per_atom": 9.0, "centre_eV": -3.44, "lower_mark_eV": -4.7, "upper_mark_eV": -2.3}}, "states_at_the_fermi_level_per_eV_per_atom": 0.63, "mean_states_per_eV_per_atom_in_ranges_from_the_fermi_level": {"−1.5 to 0 eV": 0.33, "−0.3 to 0 eV": 0.68, "0 to 0.3 eV": 0.64, "0 to 1.5 eV": 0.82}, "shares_at_the_fermi_level_percent": {"Sc 3d": 36, "La 5d": 25, "Pt 5d": 8, "La 4f": 3, "the rest": 27}, "states_at_the_fermi_level_per_eV_per_atom_of_its_element": {"La 5d": 0.64, "La 4f": 0.088, "Sc 3d": 0.92, "Pt 5d": 0.11}}, "ground_state": {"method": "r²SCAN", "program": "our DFT code", "energy_above_hull_meV_per_atom": 101, "magnetic_order": "none"}, "notes_on_the_results": {"notes": ["Within 1.5 eV of the Fermi level the density of states, per eV and atom and averaged over about 0.1 eV, is highest (1.63) at the upper end of that range. Within 1.5 eV of the Fermi level it is lowest (0.032) at −1.40 eV."]}, "run_times": {"this_property": ["Our DFT code, r²SCAN single point with density of states (4 atoms, 800 k-points, 5,415-point k-mesh for the density of states): 43 s on 16 vCPUs (Intel Xeon)."]}}